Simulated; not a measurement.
{"formula": "SrCaCo(PO4)2", "space_group": "P-1", "property": "electric field gradients and quadrupole couplings", "method": {"name": "r²SCAN+U (U = 2.3 eV on Co)", "program": "dft", "known_error": "In our tests on 74 crystals, none a known magnet or with a U, 83 quadrupole couplings lay typically 10% from the measured ones, but small ones can be far off, and in four salts with nearly degenerate d orbitals Fe's Mössbauer splittings were mostly 1.6 to 3 times too large."}, "notes": ["The gradients are for atoms at rest. Vzz is the tensor's principal value of largest size. A coupling is the size of eQVzz/h, for the isotope's tabulated quadrupole moment Q (Stone, IAEA, INDC(NDS)-0833, 2021). A site's number counts its element's sites in the structure's order.", "The gradients are those of the magnetic state, whose order, uneven filling of the orbitals or slight distortion can give a site a gradient or an asymmetry that the structure's symmetry forbids. Where it makes a site's atoms differ, the largest is given. An NQR line leaves out the hyperfine field of that order, which would split it.", "The remaining notes are on the crystal's structure and ground state.", "In our tests on oxides, the gap in r²SCAN with a U missed measured ones by 0.5 eV on average, and was about as often too wide as too narrow.", "r²SCAN+U can choose the wrong magnetic order, or give one to a crystal that really has none."], "caution": "The crystal's structure or ground state is in some doubt; see the notes after the results.", "structure": {"cell": {"a": 5.607, "b": 6.901, "c": 9.411, "alpha": 109.17, "beta": 101.04, "gamma": 99.08}, "sites": [["Sr", "2i", 0.24, 0.1914, 0.4391], ["Ca", "2i", 0.5066, 0.416, 0.1604], ["Co", "2i", 0.1361, 0.8477, 0.0629], ["P", "2i", 0.1088, 0.5816, 0.2785], ["P", "2i", 0.3354, 0.0374, 0.7993], ["O", "2i", 0.0681, 0.4126, 0.1134], ["O", "2i", 0.1184, 0.454, 0.6579], ["O", "2i", 0.122, 0.9683, 0.87], ["O", "2i", 0.1565, 0.8001, 0.2661], ["O", "2i", 0.2344, 0.9959, 0.6279], ["O", "2i", 0.3459, 0.554, 0.3778], ["O", "2i", 0.4592, 0.0884, 0.1807], ["O", "2i", 0.4687, 0.2719, 0.8986]], "relaxed_in": "r²SCAN+U (U = 2.3 eV on Co)", "starting_structure": "a calculated one from the Materials Project"}, "values": {"sites": {"Sr": {"Vzz_1e21_V_per_m2": -6.48, "asymmetry": 0.76, "isotope": "87Sr", "quadrupole_coupling_size_MHz": 47.8, "highest_NQR_line_MHz": 7.57}, "Ca": {"Vzz_1e21_V_per_m2": -2.39, "asymmetry": 0.76, "isotope": "43Ca", "quadrupole_coupling_size_MHz": 2.36, "highest_NQR_line_MHz": 0.474}, "Co": {"Vzz_1e21_V_per_m2": -6.84, "asymmetry": 0.28, "Vzz_axis": "at 85° to its shortest bond (to O)", "isotope": "59Co", "quadrupole_coupling_size_MHz": 69.4, "highest_NQR_line_MHz": 14.8}, "P1": {"Vzz_1e21_V_per_m2": 2.02, "asymmetry": 0.5}, "P2": {"Vzz_1e21_V_per_m2": -2.42, "asymmetry": 0.17}, "O1": {"Vzz_1e21_V_per_m2": 9.99, "asymmetry": 0.54, "isotope": "17O", "quadrupole_coupling_size_MHz": 6.18, "highest_NQR_line_MHz": 1.77}, "O2": {"Vzz_1e21_V_per_m2": 8.01, "asymmetry": 0.13, "isotope": "17O", "quadrupole_coupling_size_MHz": 4.96, "highest_NQR_line_MHz": 1.48}, "O3": {"Vzz_1e21_V_per_m2": 9.2, "asymmetry": 0.27, "isotope": "17O", "quadrupole_coupling_size_MHz": 5.7, "highest_NQR_line_MHz": 1.69}, "O4": {"Vzz_1e21_V_per_m2": 9.02, "asymmetry": 0.55, "isotope": "17O", "quadrupole_coupling_size_MHz": 5.58, "highest_NQR_line_MHz": 1.59}, "O5": {"Vzz_1e21_V_per_m2": 8.27, "asymmetry": 0.22, "isotope": "17O", "quadrupole_coupling_size_MHz": 5.12, "highest_NQR_line_MHz": 1.52}, "O6": {"Vzz_1e21_V_per_m2": 7.93, "asymmetry": 0.13, "isotope": "17O", "quadrupole_coupling_size_MHz": 4.91, "highest_NQR_line_MHz": 1.47}, "O7": {"Vzz_1e21_V_per_m2": 8.2, "asymmetry": 0.4, "isotope": "17O", "quadrupole_coupling_size_MHz": 5.08, "highest_NQR_line_MHz": 1.48}, "O8": {"Vzz_1e21_V_per_m2": 8.18, "asymmetry": 0.37, "isotope": "17O", "quadrupole_coupling_size_MHz": 5.07, "highest_NQR_line_MHz": 1.48}}}, "ground_state": {"method": "r²SCAN+U", "program": "dft", "energy_above_hull_meV_per_atom": 18, "magnetic_order": "antiferromagnetic"}, "notes_on_the_results": {"notes": ["By Löwdin's projections, Co's d orbitals hold 7.22 electrons, and dxy + dx²−y² − (dxz + dyz)/2 − dz² is −0.33, with z along the axis of Vzz. These counts move charge from anions to cations, so they compare only between sites with like neighbours, and to about 0.03 electron. A positive imbalance makes Vzz more positive, but uneven p orbitals, which aren't counted, often outweigh it.", "The remaining notes are on the crystal's structure and ground state.", "The electrons with a U may settle in several states, and this is the lowest that a search found in this cell."]}, "run_times": {"this_property": ["r²SCAN+U single point with electric field gradients (52 atoms, 80 k-points, spin-polarised): 1.7 min on 16 vCPUs (AMD EPYC).", "r²SCAN+U single point (52 atoms, 80 k-points, spin-polarised): 2.7 min on 16 vCPUs (AMD EPYC).", "Together these used 71 vCPU-minutes."]}}